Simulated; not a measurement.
{"material": "amorphous B₈₀H₂₀ at 1.748 g/cm³", "family": "covalent amorphous films", "design": {"base": "B", "second": "H", "second_percent": 20, "third": null, "third_percent": 0, "fourth": null, "fourth_percent": 0, "packing": 79}, "nominal_atomic_percent": {"B": 80.0, "H": 20.0}, "method": "One cell of this glass, which learned potentials quenched from the melt and DFT then relaxed. One cell's values scatter about the glass's. Springs hindered gas molecules from forming while it was hot, and where there is Si they also hinder any O from bonding to C or H. The density is an input. So fast a quench leaves far more dangling bonds than a real film has, and the composition may really crystallise or unmix. VASP then calculated the cells in r²SCAN+rVV10 at one k-point, without spin. A cell counts as relaxed if no force is over 0.15 eV/Å. A learned potential proposes how the ions follow a strain or a field, and directions in which it slides are pinned. That can leave one cell's modulus a fifth too high. The moduli are Voigt's averages, an upper bound. Neighbours are counted within 0.4 Å of the sum of their covalent radii but not across four-membered rings, and their means are over the atoms other than hydrogen. The mean bond length averages each kind of bond's median, and leaves out bonds to hydrogen. The formation energy is from the elements' crystals and molecules, whose runs had their own cutoff and k-meshes, with no correction. The electrons' responses are plain r²SCAN's. The spectrum is of independent electrons on a finer mesh, with the empty bands raised by HSE06's shift. The index is at 633 nm, from ε∞ in a finite field, with that spectrum's dispersion. A defect's absorption can pull a cell's index below √ε∞.", "check_against_measurements": {"summary": "Against measurements on deposited films, at their measured densities, this method's mean error, and its root-mean-square error in a change, were: Young's modulus 15% high and 31% (9 cases, and 4 with no value); index 31% high and 76% (10 cases, and 7 with no value); dielectric constant κ 4% low and 23% (13 cases, and 1 with no value). Over amorphous materials of all sorts, they were 1% high and 2% for 50 bond lengths, and 1% high and 13% for 53 coordination numbers. The index did no better than predicting no change. No formation energy or thermal conductivity was compared.", "properties": {"Young's modulus": {"bar": "missed, with an error in a change of 31%, against a bar of 22% and 143% for predicting no change", "least_change_taken_as_resolved": "37%"}, "dielectric constant κ": {"bar": "missed, with an error in a change of 23%, against a bar of 15% and 40% for predicting no change", "least_change_taken_as_resolved": "27%"}, "mean bond length": {"bar": "missed, with an error in a change of 2.7% among films, against a bar of 2% and 22% for predicting no change", "least_change_taken_as_resolved": "4%"}, "mean coordination number": {"bar": "missed, with an error in a change of 13% (15% among films), against a bar of 10% and 69% for predicting no change", "least_change_taken_as_resolved": "17%"}}, "failed": {"refractive index": "an error in a change of 76%, against a bar of 3.5% and 18% for predicting no change"}}, "caution": "Some of these results are doubtful; see the notes after them.", "atoms_in_the_cell": {"B": 93, "H": 23}, "density_g_per_cm3": 1.748, "youngs_modulus_gpa": 145.745, "mean_coordination": 6.043, "mean_bond_length_angstrom": 1.789, "formation_energy_ev_per_atom": 0.159, "pressure_gpa": -0.763, "bulk_modulus_gpa": 79.459, "shear_modulus_gpa": 61.017, "hse06_gap_between_levels_at_gamma_ev": 1.177, "failures": ["It gave no response to a field. Its ε∞ was very uneven or far too large, as a level in the gap can make it, and is left out."], "structure_from_the_learned_potential": {"cubic_cell_side_angstrom": 9.923, "positions_angstrom": {"B": [[7.887, 6.294, 7.619], [8.045, 4.14, 9.598], [1.757, 6.142, 1.997], [3.818, 4.116, 4.838], [3.774, 3.715, 7.925], [1.554, 4.692, 6.359], [3.31, 8.41, 0.009], [7.533, 8.938, 4.572], [6.673, 4.388, 5.513], [1.107, 7.635, 4.584], [9.475, 5.772, 6.806], [8.903, 6.929, 0.665], [2.675, 6.01, 6.579], [4.036, 5.809, 5.588], [3.787, 2.962, 6.155], [7.112, 7.795, 7.509], [7.25, 4.963, 2.351], [6.01, 2.511, 3.428], [4.083, 7.06, 6.94], [0.284, 7.79, 9.034], [6.439, 3.677, 7.062], [8.105, 7.235, 4.836], [1.562, 9.274, 4.638], [9.599, 7.035, 3.939], [1.875, 6.351, 3.747], [4.931, 2.957, 9.015], [9.521, 6.364, 8.427], [5.441, 1.375, 8.304], [9.651, 8.937, 6.8], [4.697, 2.555, 2.205], [5.567, 5.7, 5.119], [4.762, 3.784, 3.482], [2.513, 7.862, 7.233], [6.78, 0.437, 8.137], [0.238, 0.394, 4.204], [2.025, 7.851, 9.022], [4.069, 8.758, 6.952], [6.829, 2.14, 7.875], [2.258, 4.868, 7.871], [6.412, 2.233, 1.731], [4.402, 4.291, 1.855], [4.57, 8.36, 2.55], [2.919, 6.415, 8.214], [9.399, 9.313, 8.543], [0.222, 8.712, 3.349], [3.107, 8.759, 1.686], [5.071, 6.218, 0.613], [0.663, 0.141, 5.884], [7.971, 9.256, 7.479], [7.621, 7.464, 1.882], [8.77, 0.206, 5.335], [3.118, 7.15, 2.578], [9.379, 3.915, 6.972], [7.978, 3.379, 8.043], [8.699, 6.071, 2.271], [5.256, 4.621, 8.081], [8.314, 8.049, 3.3], [5.426, 7.878, 7.793], [9.696, 7.2, 5.804], [2.345, 7.313, 0.915], [4.722, 6.309, 8.446], [0.5, 4.904, 8.067], [7.553, 3.214, 2.702], [4.665, 9.086, 0.91], [5.919, 4.89, 1.147], [7.892, 4.83, 6.666], [8.962, 8.636, 0.179], [2.266, 3.498, 5.323], [2.444, 5.275, 4.95], [5.388, 3.272, 0.731], [8.67, 9.755, 3.537], [0.191, 5.681, 1.253], [7.04, 4.883, 8.307], [7.151, 6.028, 5.401], [5.088, 9.671, 7.935], [5.559, 5.238, 2.884], [7.148, 3.703, 1.045], [9.552, 5.087, 9.677], [6.539, 4.157, 3.828], [8.191, 8.424, 6.045], [8.013, 5.967, 9.306], [2.363, 3.273, 7.073], [7.446, 7.58, 0.179], [4.975, 4.313, 6.269], [4.785, 6.641, 2.369], [0.364, 5.776, 2.873], [1.258, 8.351, 6.14], [3.501, 5.79, 1.39], [3.543, 6.648, 9.751], [5.777, 7.694, 1.27], [4.95, 7.754, 9.596], [9.547, 3.525, 8.758], [7.621, 8.9, 8.976]], "H": [[9.833, 0.477, 8.77], [1.771, 2.413, 7.627], [3.852, 1.717, 2.205], [4.923, 8.941, 3.511], [0.522, 1.414, 3.668], [6.777, 1.162, 1.366], [9.689, 3.116, 6.158], [2.396, 9.658, 1.96], [5.046, 0.26, 0.732], [0.677, 8.646, 2.269], [3.657, 2.756, 8.942], [4.189, 1.854, 5.992], [0.188, 2.561, 9.149], [6.07, 1.687, 4.284], [8.627, 2.833, 3.043], [2.652, 9.576, 4.29], [4.275, 9.375, 5.945], [8.265, 0.564, 2.704], [1.639, 2.783, 4.624], [1.073, 1.05, 6.515], [9.143, 9.443, 1.019], [6.387, 9.221, 4.599], [8.207, 1.17, 5.744]]}}, "structure_relaxed_by_dft": {"cubic_cell_side_angstrom": 9.923, "positions_angstrom": {"B": [[7.894, 6.269, 7.684], [8.139, 4.111, 9.648], [1.885, 6.071, 1.936], [3.947, 4.24, 4.932], [3.755, 3.628, 7.985], [1.533, 4.66, 6.367], [3.3, 8.476, 9.887], [7.403, 9.016, 4.631], [6.674, 4.551, 5.599], [0.862, 7.436, 4.385], [9.377, 5.68, 6.75], [8.812, 7.002, 0.904], [2.489, 6.093, 6.57], [3.836, 6.008, 5.527], [3.829, 2.949, 6.182], [7.096, 7.79, 7.533], [7.431, 4.932, 2.336], [6.065, 2.621, 3.52], [4.099, 7.037, 6.928], [0.386, 7.773, 8.723], [6.51, 3.625, 7.158], [7.706, 7.262, 4.648], [1.487, 9.061, 4.557], [9.241, 7.049, 3.833], [2.022, 6.341, 3.671], [4.859, 2.914, 9.13], [9.543, 6.326, 8.365], [5.458, 1.267, 8.487], [9.597, 8.752, 6.72], [4.743, 2.684, 2.315], [5.333, 5.605, 5.555], [4.856, 3.934, 3.546], [2.473, 7.798, 7.216], [6.96, 0.49, 8.295], [0.236, 0.309, 4.208], [2.07, 7.826, 8.977], [4.037, 8.747, 6.868], [6.847, 2.046, 7.854], [2.268, 4.825, 7.859], [6.431, 2.279, 1.813], [4.52, 4.422, 1.927], [4.529, 8.428, 2.509], [2.964, 6.351, 8.178], [9.459, 9.26, 8.474], [0.103, 8.677, 3.306], [3.055, 8.805, 1.661], [5.186, 6.281, 0.511], [0.717, 9.86, 5.857], [7.976, 9.251, 7.449], [7.436, 7.749, 1.806], [8.808, 0.116, 5.411], [3.166, 7.186, 2.562], [9.405, 3.831, 7.0], [8.03, 3.328, 8.065], [8.852, 5.919, 2.412], [5.278, 4.535, 8.143], [8.044, 8.22, 3.268], [5.42, 7.886, 7.781], [9.497, 7.053, 5.676], [2.376, 7.334, 0.845], [4.762, 6.268, 8.421], [0.526, 4.868, 8.054], [7.61, 3.239, 2.748], [4.608, 9.2, 0.9], [6.054, 4.989, 1.189], [7.876, 4.737, 6.796], [9.082, 8.599, 0.116], [2.37, 3.516, 5.294], [2.402, 5.274, 4.96], [5.428, 3.351, 0.801], [8.623, 9.806, 3.59], [0.215, 5.811, 1.271], [7.081, 4.842, 8.392], [6.616, 5.96, 4.524], [4.875, 9.548, 8.143], [5.728, 5.383, 2.92], [7.214, 3.689, 1.064], [9.64, 5.107, 9.674], [6.666, 4.265, 3.851], [8.085, 8.281, 6.052], [8.12, 5.943, 9.342], [2.382, 3.245, 7.047], [7.526, 7.59, 0.129], [5.104, 4.141, 6.378], [4.842, 6.696, 2.292], [0.507, 5.99, 2.962], [1.198, 8.151, 6.022], [3.541, 5.859, 1.334], [3.585, 6.709, 9.7], [5.74, 7.845, 1.211], [4.927, 7.921, 9.514], [9.618, 3.505, 8.803], [7.699, 8.947, 8.988]], "H": [[9.887, 0.441, 8.618], [1.731, 2.39, 7.541], [3.86, 1.886, 2.329], [4.917, 8.998, 3.465], [0.585, 1.349, 3.754], [6.713, 1.181, 1.453], [9.717, 3.019, 6.189], [2.307, 9.673, 1.945], [4.954, 0.395, 0.778], [0.536, 8.621, 2.218], [3.562, 2.842, 9.16], [4.214, 1.847, 5.948], [0.264, 2.542, 9.197], [6.116, 1.806, 4.383], [8.672, 2.825, 3.091], [2.594, 9.309, 4.225], [4.205, 9.229, 5.789], [8.261, 0.705, 2.825], [1.812, 2.812, 4.523], [1.26, 0.763, 6.508], [9.302, 9.458, 0.904], [6.32, 9.472, 4.748], [8.347, 1.107, 5.873]]}}, "notes_on_the_results": {"known_limit": "A later test found that the cells of amorphous B₈₀H₂₀ at 1.748 g/cm³ (a packing of 79) have partly unmixed. On average, B is 95% of the atoms in a cell's richer half and 61% in the other, where a random mix would give about 86% and 74%. The means over the cells may therefore depend on their size, and needn't be a uniform film's. "}, "run_times": ["melt and quenches on learned NEPs in LAMMPS, and an anneal on PET-MAD-S 1.6, 6 runs (114 to 116 atoms): 6,352 to 8,130 s each on 4 vCPUs (AMD EPYC).", "r²SCAN+rVV10 relaxation in VASP, 6 runs (114 to 116 atoms): 418 to 816 s each on 16 vCPUs (AMD EPYC, Intel Xeon).", "r²SCAN response to a field in VASP, 3 runs (114 to 116 atoms): 447 to 740 s each on 16 vCPUs (AMD EPYC, Intel Xeon).", "r²SCAN+rVV10 force constants in VASP, 3 runs (114 to 116 atoms): 495 to 791 s each on 16 vCPUs (AMD EPYC).", "r²SCAN+rVV10 elastic constants in VASP, 6 runs (114 to 116 atoms): 442 to 1,382 s each on 16 vCPUs (AMD EPYC, Intel Xeon).", "HSE06 levels in VASP, 4 runs (114 to 116 atoms): 47 to 58 s each on 16 vCPUs (AMD EPYC, Intel Xeon).", "r²SCAN optical spectrum in VASP, 4 runs (114 to 116 atoms): 200 to 359 s each on 16 vCPUs (AMD EPYC, Intel Xeon).", "r²SCAN response to a field in VASP, with no result: 58 s on 16 vCPUs (Intel Xeon)."]}